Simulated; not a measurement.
{"series": "Responses to fields and strains: HfO2 with 2 X on cation sites and 2 Nb on cation sites, in a cell of 32 formula units, as a (001) film at -2% strain", "what_changes": "the element X", "about": "These values are gathered from the members' own records, and the series may have further members that aren't given here. A pair of members is compared in the methods that have both. The methods disagree on it if two put it in opposite orders, each by more than any stated margin, and it's otherwise too close to tell if one is within that margin. Signs are counted likewise. A percentage is null where the mean size is within the margin. Agreement between methods doesn't show that they're right.", "quantities": [{"quantity": "the polar phase's static permittivity normal to the film", "methods_and_checks": ["DFT, for one domain at 0 K, from structures that the learned potential PET-MAD proposed. Each functional has its own relaxations. Against measurements, the static permittivity of stress-free cells in r²SCAN+rVV10 had errors of −31 to +145% (8 values) in HfO2 and its alloys and −11 to +27% (6 values) in ZrO2 and its alloys."], "members": [{"member": "Y", "r²SCAN+rVV10": 21.6, "r²SCAN": 22.2, "PBEsol": 22.5, "LDA": 21.3}, {"member": "La", "r²SCAN+rVV10": 23.3, "r²SCAN": 23.9, "PBEsol": 24.3, "LDA": 23.1}, {"member": "Al", "r²SCAN+rVV10": 21.7, "r²SCAN": 22.4, "PBEsol": 22.6, "LDA": 21.3}], "agreement": {"margin": 0.2, "all methods": {"on_each_member's_sign": {"agree": 3, "disagree": 0}, "on_each_pair's_order": {"agree": 2, "disagree": 0, "too_close_to_tell": 1}}, "r²SCAN against r²SCAN+rVV10": {"on_each_member's_sign": {"agree": 3, "disagree": 0}, "on_each_pair's_order": {"agree": 2, "disagree": 0, "too_close_to_tell": 1}, "mean_difference": 0.633, "mean_absolute_difference_as_percent_of_the_mean_size": 2.9, "mean_absolute_difference_in_changes_between_members_as_percent_of_their_mean_size": 5.9}, "PBEsol against r²SCAN+rVV10": {"on_each_member's_sign": {"agree": 3, "disagree": 0}, "on_each_pair's_order": {"agree": 2, "disagree": 0, "too_close_to_tell": 1}, "mean_difference": 0.933, "mean_absolute_difference_as_percent_of_the_mean_size": 4.2, "mean_absolute_difference_in_changes_between_members_as_percent_of_their_mean_size": 5.9}, "LDA against r²SCAN+rVV10": {"on_each_member's_sign": {"agree": 3, "disagree": 0}, "on_each_pair's_order": {"agree": 2, "disagree": 0, "too_close_to_tell": 1}, "mean_difference": -0.3, "mean_absolute_difference_as_percent_of_the_mean_size": 1.4, "mean_absolute_difference_in_changes_between_members_as_percent_of_their_mean_size": 11.8}}}, {"quantity": "the polar phase's e33, in C/m²", "methods_and_checks": ["DFT, for one domain at 0 K, from structures that the learned potential PET-MAD proposed. Each functional has its own relaxations. Signs are for an axis along the polarisation, as counted from the fluorite structure. This quantity wasn't checked against measurements in HfO2 or ZrO2."], "members": [{"member": "Y", "r²SCAN+rVV10": -0.82, "r²SCAN": -0.65, "PBEsol": -0.75, "LDA": -0.95}, {"member": "La", "r²SCAN+rVV10": -0.99, "r²SCAN": -0.79, "PBEsol": -0.9, "LDA": -1.11}, {"member": "Al", "r²SCAN+rVV10": -0.79, "r²SCAN": -0.66, "PBEsol": -0.77, "LDA": -0.97}], "agreement": {"margin": 0.015, "all methods": {"on_each_member's_sign": {"agree": 3, "disagree": 0}, "on_each_pair's_order": {"agree": 2, "disagree": 1}}, "r²SCAN against r²SCAN+rVV10": {"on_each_member's_sign": {"agree": 3, "disagree": 0}, "on_each_pair's_order": {"agree": 2, "disagree": 0, "too_close_to_tell": 1}, "mean_difference": 0.167, "mean_absolute_difference_as_percent_of_the_mean_size": 19.2, "mean_absolute_difference_in_changes_between_members_as_percent_of_their_mean_size": 35.0}, "PBEsol against r²SCAN+rVV10": {"on_each_member's_sign": {"agree": 3, "disagree": 0}, "on_each_pair's_order": {"agree": 2, "disagree": 1}, "mean_difference": 0.06, "mean_absolute_difference_as_percent_of_the_mean_size": 6.9, "mean_absolute_difference_in_changes_between_members_as_percent_of_their_mean_size": 35.0}, "LDA against r²SCAN+rVV10": {"on_each_member's_sign": {"agree": 3, "disagree": 0}, "on_each_pair's_order": {"agree": 2, "disagree": 1}, "mean_difference": -0.143, "mean_absolute_difference_as_percent_of_the_mean_size": 16.5, "mean_absolute_difference_in_changes_between_members_as_percent_of_their_mean_size": 30.0}}}, {"quantity": "the polar phase's d33 with its plane clamped, in pm/V", "methods_and_checks": ["DFT, for one domain at 0 K, from structures that the learned potential PET-MAD proposed. Each functional has its own relaxations. Signs are for an axis along the polarisation, as counted from the fluorite structure. This quantity wasn't checked against measurements in HfO2 or ZrO2."], "members": [{"member": "Y", "r²SCAN+rVV10": -1.96, "r²SCAN": -1.55, "PBEsol": -1.86, "LDA": -2.25}, {"member": "La", "r²SCAN+rVV10": -2.5, "r²SCAN": -1.98, "PBEsol": -2.33, "LDA": -2.78}, {"member": "Al", "r²SCAN+rVV10": -1.91, "r²SCAN": -1.57, "PBEsol": -1.93, "LDA": -2.33}], "agreement": {"margin": 0.05, "all methods": {"on_each_member's_sign": {"agree": 3, "disagree": 0}, "on_each_pair's_order": {"agree": 2, "disagree": 0, "too_close_to_tell": 1}}, "r²SCAN against r²SCAN+rVV10": {"on_each_member's_sign": {"agree": 3, "disagree": 0}, "on_each_pair's_order": {"agree": 2, "disagree": 0, "too_close_to_tell": 1}, "mean_difference": 0.423, "mean_absolute_difference_as_percent_of_the_mean_size": 19.9, "mean_absolute_difference_in_changes_between_members_as_percent_of_their_mean_size": 30.5}, "PBEsol against r²SCAN+rVV10": {"on_each_member's_sign": {"agree": 3, "disagree": 0}, "on_each_pair's_order": {"agree": 2, "disagree": 0, "too_close_to_tell": 1}, "mean_difference": 0.0833, "mean_absolute_difference_as_percent_of_the_mean_size": 4.6, "mean_absolute_difference_in_changes_between_members_as_percent_of_their_mean_size": 32.2}, "LDA against r²SCAN+rVV10": {"on_each_member's_sign": {"agree": 3, "disagree": 0}, "on_each_pair's_order": {"agree": 2, "disagree": 0, "too_close_to_tell": 1}, "mean_difference": -0.33, "mean_absolute_difference_as_percent_of_the_mean_size": 15.5, "mean_absolute_difference_in_changes_between_members_as_percent_of_their_mean_size": 23.7}}}, {"quantity": "the tetragonal phase's static permittivity normal to the film, with its fourfold axis along the film's normal", "methods_and_checks": ["DFT, for one domain at 0 K, from structures that the learned potential PET-MAD proposed. Each functional has its own relaxations. Against measurements, the static permittivity of stress-free cells in r²SCAN+rVV10 had errors of −31 to +145% (8 values) in HfO2 and its alloys and −11 to +27% (6 values) in ZrO2 and its alloys."], "members": [{"member": "Y", "note": "In every method the tetragonal cell has distorted with the cell's own period, and only 32 to 54% of the Hf and Zr that could have eight bonds keep them. That can halve its permittivity.", "r²SCAN+rVV10": 18.5, "r²SCAN": 18.8, "PBEsol": 20.0, "LDA": 19.1}, {"member": "La", "note": "In every method the tetragonal cell has distorted with the cell's own period, and only 21 to 54% of the Hf and Zr that could have eight bonds keep them. That can halve its permittivity.", "r²SCAN+rVV10": 19.1, "r²SCAN": 18.7, "PBEsol": 20.2, "LDA": 20.0}, {"member": "Al", "note": "In every method the tetragonal cell has distorted with the cell's own period, and only 21 to 36% of the Hf and Zr that could have eight bonds keep them. That can halve its permittivity.", "r²SCAN+rVV10": 17.4, "r²SCAN": 17.3, "PBEsol": 18.3, "LDA": 17.9}], "agreement": {"margin": 0.2, "all methods": {"on_each_member's_sign": {"agree": 3, "disagree": 0}, "on_each_pair's_order": {"agree": 2, "disagree": 0, "too_close_to_tell": 1}}, "r²SCAN against r²SCAN+rVV10": {"on_each_member's_sign": {"agree": 3, "disagree": 0}, "on_each_pair's_order": {"agree": 2, "disagree": 0, "too_close_to_tell": 1}, "mean_difference": -0.0667, "mean_absolute_difference_as_percent_of_the_mean_size": 1.5, "mean_absolute_difference_in_changes_between_members_as_percent_of_their_mean_size": 41.2}, "PBEsol against r²SCAN+rVV10": {"on_each_member's_sign": {"agree": 3, "disagree": 0}, "on_each_pair's_order": {"agree": 2, "disagree": 0, "too_close_to_tell": 1}, "mean_difference": 1.17, "mean_absolute_difference_as_percent_of_the_mean_size": 6.4, "mean_absolute_difference_in_changes_between_members_as_percent_of_their_mean_size": 35.3}, "LDA against r²SCAN+rVV10": {"on_each_member's_sign": {"agree": 3, "disagree": 0}, "on_each_pair's_order": {"agree": 3, "disagree": 0}, "mean_difference": 0.667, "mean_absolute_difference_as_percent_of_the_mean_size": 3.6, "mean_absolute_difference_in_changes_between_members_as_percent_of_their_mean_size": 23.5}}}, {"quantity": "the monoclinic phase's static permittivity normal to the film, with its long axis (when stress-free) along the film's normal and its twofold axis in the film's plane", "methods_and_checks": ["DFT, for one domain at 0 K, from structures that the learned potential PET-MAD proposed. Each functional has its own relaxations. Against measurements, the static permittivity of stress-free cells in r²SCAN+rVV10 had errors of −31 to +145% (8 values) in HfO2 and its alloys and −11 to +27% (6 values) in ZrO2 and its alloys."], "members": [{"member": "Y", "r²SCAN+rVV10": 14.8, "r²SCAN": 15.1, "PBEsol": 15.4, "LDA": 14.7}, {"member": "La", "r²SCAN+rVV10": 15.7, "r²SCAN": 16.0, "PBEsol": 16.2, "LDA": 15.4}, {"member": "Al", "r²SCAN+rVV10": 15.1, "r²SCAN": 15.5, "PBEsol": 15.8, "LDA": 15.0}], "agreement": {"margin": 0.2, "all methods": {"on_each_member's_sign": {"agree": 3, "disagree": 0}, "on_each_pair's_order": {"agree": 3, "disagree": 0}}, "r²SCAN against r²SCAN+rVV10": {"on_each_member's_sign": {"agree": 3, "disagree": 0}, "on_each_pair's_order": {"agree": 3, "disagree": 0}, "mean_difference": 0.333, "mean_absolute_difference_as_percent_of_the_mean_size": 2.2, "mean_absolute_difference_in_changes_between_members_as_percent_of_their_mean_size": 11.1}, "PBEsol against r²SCAN+rVV10": {"on_each_member's_sign": {"agree": 3, "disagree": 0}, "on_each_pair's_order": {"agree": 3, "disagree": 0}, "mean_difference": 0.6, "mean_absolute_difference_as_percent_of_the_mean_size": 3.9, "mean_absolute_difference_in_changes_between_members_as_percent_of_their_mean_size": 22.2}, "LDA against r²SCAN+rVV10": {"on_each_member's_sign": {"agree": 3, "disagree": 0}, "on_each_pair's_order": {"agree": 3, "disagree": 0}, "mean_difference": -0.167, "mean_absolute_difference_as_percent_of_the_mean_size": 1.1, "mean_absolute_difference_in_changes_between_members_as_percent_of_their_mean_size": 22.2}}}]}